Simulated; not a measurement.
{"material": "amorphous Sb₂₀Se₅₃.₆Te₂₆.₄", "family": "chalcogenide glasses", "design": {"Ge": 0, "As": 0, "Sb": 20, "Si": 0, "Ga": 0, "chalcogens": {"Se": 67, "Te": 33}}, "nominal_atomic_percent": {"Sb": 20, "Se": 53.6, "Te": 26.4}, "method": "One small cell of this glass, which a learned potential quenched from the melt. r²SCAN-D3 in the DFT code relaxed the atoms without spin, in a cell whose volume the potential had set, and HSE06 was run on the result. A gap lies between a cell's highest filled and lowest empty levels at Γ. The gap without tail states leaves about four orbitals per hundred atoms out of each band. The formation energy is from the elements' crystals, with no correction. The quench is many orders of magnitude faster than any real melt's, and the glass has no hydrogen or pores, so a deposited film may be denser or lighter. This composition may crystallise or unmix when it is really melted. In tests r²SCAN-D3 lowered the potential's resting cells by 20 to 75 meV/atom, so the potential's structures are approximate. No glass with Sb and without Ge was compared with measurements. In such selenides this potential has given Sb four Se at 2.72 Å, where measured Ge–Ga–Sb–Se glasses have three at 2.58 Å, so this network may be its artefact.", "check_against_measurements": "None of these values has been checked against measurements.", "atoms_in_the_cell": {"Sb": 16, "Se": 43, "Te": 21}, "shows_crystalline_order": false, "formation_energy_ev_per_atom": -0.034, "relaxation": {"converged": true, "steps": 47, "energy_change_ev": -3.134, "largest_force_left_ev_per_angstrom": 0.04}, "structure_from_the_learned_potential": {"cubic_cell_side_angstrom": 13.668, "positions_angstrom": {"Sb": [[6.033, 0.368, 12.856], [13.001, 4.728, 5.059], [10.478, 8.442, 1.216], [4.69, 7.968, 3.089], [12.064, 2.828, 0.175], [0.6, 12.265, 9.578], [12.549, 9.796, 11.712], [11.756, 13.452, 2.277], [6.791, 2.166, 2.412], [9.001, 11.578, 13.196], [8.327, 3.671, 12.566], [4.275, 10.738, 12.521], [8.88, 3.018, 8.863], [11.381, 0.21, 7.354], [12.728, 7.119, 7.709], [13.632, 6.113, 13.482]], "Se": [[9.959, 9.445, 11.985], [3.561, 13.52, 11.403], [8.148, 6.292, 12.259], [4.456, 5.169, 8.644], [8.283, 5.386, 5.716], [7.474, 12.245, 10.894], [13.073, 2.049, 2.503], [11.426, 7.543, 3.621], [10.747, 13.243, 12.128], [12.158, 6.802, 11.217], [12.753, 12.298, 12.81], [10.497, 3.324, 11.253], [10.636, 1.938, 5.497], [13.233, 11.818, 3.7], [1.974, 8.044, 2.841], [4.901, 8.388, 0.045], [1.954, 9.985, 10.292], [0.335, 6.34, 9.835], [0.543, 3.613, 12.683], [4.639, 10.542, 3.794], [1.968, 10.841, 0.308], [9.875, 10.889, 2.007], [7.497, 7.936, 2.926], [8.307, 0.896, 0.671], [9.132, 0.422, 8.591], [4.639, 7.351, 5.677], [7.243, 3.498, 6.696], [12.086, 10.951, 9.181], [4.66, 1.825, 0.949], [9.874, 0.173, 4.111], [7.956, 5.858, 1.866], [11.6, 4.826, 7.268], [0.98, 6.429, 6.131], [6.895, 2.736, 10.587], [5.798, 11.874, 0.631], [3.172, 7.157, 12.701], [1.226, 12.47, 7.004], [0.697, 2.486, 5.422], [12.981, 8.94, 0.695], [11.522, 5.227, 1.059], [6.531, 11.338, 7.034], [6.422, 10.141, 10.835], [6.292, 0.269, 4.141]], "Te": [[1.493, 2.558, 7.864], [5.556, 7.345, 9.583], [4.307, 4.863, 5.36], [1.857, 12.988, 3.534], [8.849, 10.813, 8.036], [1.628, 5.6, 2.468], [9.264, 8.367, 6.813], [11.181, 9.532, 5.117], [5.282, 1.482, 7.926], [4.482, 4.886, 2.566], [4.419, 12.795, 9.09], [3.153, 3.932, 10.467], [9.255, 4.386, 3.563], [12.914, 1.757, 9.258], [1.256, 10.038, 6.253], [3.05, 9.059, 8.177], [4.23, 1.159, 5.331], [8.257, 6.596, 9.732], [4.285, 4.865, 12.837], [7.01, 10.464, 4.635], [2.155, 13.293, 0.813]]}}, "structure_relaxed_by_dft": {"cubic_cell_side_angstrom": 13.668, "positions_angstrom": {"Sb": [[5.852, 0.769, 13.091], [13.165, 4.615, 5.426], [10.575, 8.683, 1.437], [4.641, 7.859, 2.605], [12.241, 2.872, 0.102], [0.72, 12.029, 9.498], [11.855, 9.764, 11.595], [11.71, 0.172, 2.227], [6.963, 1.938, 3.057], [8.57, 11.705, 13.389], [8.849, 3.766, 12.458], [4.241, 11.118, 12.431], [9.018, 2.883, 8.703], [11.303, 13.627, 7.093], [13.037, 7.082, 8.008], [0.392, 6.0, 13.596]], "Se": [[9.389, 9.476, 12.157], [3.436, 0.063, 11.46], [8.093, 6.249, 12.2], [4.734, 4.935, 8.457], [8.131, 5.2, 5.997], [7.083, 13.236, 10.98], [13.143, 2.251, 2.55], [11.92, 8.255, 3.706], [10.27, 13.129, 11.911], [11.673, 7.15, 10.996], [12.306, 12.267, 12.573], [10.881, 3.761, 10.967], [10.869, 2.073, 5.612], [12.912, 12.39, 4.022], [2.165, 8.625, 2.749], [5.236, 8.716, 13.463], [2.459, 9.901, 9.757], [0.248, 6.654, 10.467], [0.963, 3.456, 13.03], [5.287, 10.164, 3.667], [1.499, 10.521, 13.287], [9.884, 11.1, 1.966], [8.043, 8.03, 2.194], [8.157, 0.88, 1.004], [9.1, 0.23, 8.41], [4.88, 6.954, 5.227], [7.277, 3.067, 6.592], [12.195, 10.556, 9.091], [4.561, 1.803, 2.025], [9.846, 0.612, 4.089], [8.007, 5.675, 2.116], [11.931, 4.696, 7.692], [1.27, 6.281, 6.399], [7.238, 2.726, 10.637], [5.356, 12.283, 0.782], [3.371, 7.39, 12.851], [0.926, 12.141, 6.891], [0.929, 2.374, 5.586], [13.234, 9.107, 0.247], [11.657, 5.335, 0.742], [6.56, 10.738, 7.011], [6.44, 10.949, 11.016], [6.52, 13.477, 4.537]], "Te": [[1.473, 2.123, 8.016], [5.76, 7.224, 8.948], [4.108, 4.557, 5.066], [1.717, 12.461, 3.311], [8.884, 10.76, 8.159], [1.194, 6.293, 2.717], [9.68, 8.283, 7.172], [11.055, 9.962, 5.347], [5.014, 1.558, 7.936], [3.533, 4.212, 2.336], [3.901, 12.902, 9.101], [2.952, 4.484, 10.274], [9.613, 4.937, 3.959], [12.7, 1.271, 9.17], [0.875, 9.676, 6.205], [3.35, 9.296, 7.437], [4.293, 0.5, 5.484], [8.275, 6.397, 9.662], [4.277, 4.997, 12.61], [7.263, 9.212, 5.027], [1.373, 12.887, 0.666]]}}, "run_times": ["a learned potential's quench at 0.5 K/ps in LAMMPS, 4 melts to a run, 4 runs (399 to 401 atoms): 6,904 to 7,020 s each on 4 vCPUs (AMD EPYC).", "a learned potential's quench of 6 small cells in LAMMPS (80 atoms): 196 s on 4 vCPUs (AMD EPYC).", "r²SCAN-D3 relaxation, 6 runs (79 to 80 atoms): 265 to 936 s each on 16 vCPUs (Intel Xeon).", "r²SCAN-D3 single point, 6 runs (79 to 80 atoms): 15 to 72 s each on 16 vCPUs (AMD EPYC, Intel Xeon).", "HSE06 single point, 6 runs (79 to 80 atoms): 395 to 830 s each on 16 vCPUs (Intel Xeon)."]}